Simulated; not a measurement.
{"formula": "Ca2LaAgF8", "space_group": "I4/mmm", "property": "refractive index and optical absorption", "method": {"name": "r²SCAN by independent particles, moved to HSE06's gap, without excitons, local fields, phonons or spin–orbit coupling", "program": "dft", "known_error": "In our tests on 54 crystals with direct gaps over 1.2 eV, it missed the refractive index measured below the gap by 3% on average, while Abbe numbers were about a quarter too high, and absorption near the edge was often only half the measured."}, "notes": ["r²SCAN misplaces the f levels of La, so the transitions from or to them are unreliable.", "The onsets rest on HSE06's gap, which is too narrow in such halides, and leave out excitons, which lower a real edge and so take back part of that error. In our tests on five, that gap lay from 1.5 eV under the measured edge of absorption to 0.3 above it.", "The remaining notes are on the crystal's structure and ground state.", "r²SCAN puts Cu's and Ag's filled d levels too high, so such a compound's gap is typically 1 to 2 eV too narrow, and can close."], "caution": "Some of these results are doubtful; see the notes after them.", "structure": {"cell": {"a": 5.569, "c": 11.314}, "sites": [["Ag", "2a", 0, 0, 0], ["Ca", "4d", 0, 0.5, 0.25], ["La", "2b", 0, 0, 0.5], ["F", "16m", 0.2421, 0.2421, 0.3681]], "relaxed_in": "r²SCAN", "starting_structure": "a calculated one, made by putting other elements into a structure from the Materials Project or the Crystallography Open Database and relaxing it with the learned potential PET-OMat"}, "values": {"refractive_index_at_long_wavelengths": 1.53, "electronic_permittivity": 2.35, "refractive_index_at_589_nm": 1.54, "refractive_index_at_589_nm_by_polarisation": {"across c": 1.54, "along c": 1.55}, "birefringence_at_long_wavelengths": 0.006, "birefringence_at_589_nm": 0.006, "abbe_number": 83, "onset_of_direct_absorption_at_1_per_μm_eV": 6.6, "onset_above_band_gap_eV": 1.05, "onset_of_direct_absorption_at_10_per_μm_eV": 8.55, "direct_absorption_at_589_nm_per_μm": 0, "efficiency_of_an_ideal_solar_cell_0.5_μm_thick_by_direct_absorption_percent": 0.0}, "ground_state": {"method": "r²SCAN", "program": "dft", "energy_above_hull_meV_per_atom": 38, "magnetic_order": "none"}, "notes_on_the_results": {"notes": ["Every transition is moved up by 1.55 eV, which makes the least direct gap 5.68 eV, as in HSE06. The band gap in HSE06 is 5.55 eV, and without phonons nothing is absorbed between the two.", "The transition across r²SCAN's least direct gap, at Γ, is forbidden or nearly so: its Kane energy 2|p|²/m is under 0.01 eV. The first transition at that point whose mean Kane energy is 1 eV or more lies 2.74 eV higher.", "Direct absorption that is under 1 per μm, but can still matter in a thick piece, begins at the least direct gap of 5.68 eV.", "The polarisations' onsets lie close together: their spread, from where one reaches 1 per μm to where all do, is 0.06 eV.", "Up to 13 eV, the mean ε₂, smoothed, has peaks of 0.15 at 7.3 eV, 1.9 at 9.7 eV and 3.4 at 12.4 eV.", "Spin–orbit coupling, which is left out, narrows the least direct gap by 0.20 eV, and may move the onsets by as much."]}, "run_times": {"this_property": ["HSE06 single point with band energies (12 atoms, 32 k-points, bands at 3 k-points): 13 s on 16 vCPUs (AMD EPYC).", "r²SCAN single point with independent-particle optics, 2 runs (12 atoms, 5×5×5 k-mesh): 12 s (1 k-point for the optics, 44 empty bands) and 87 s (60 empty bands) on 4 vCPUs (AMD EPYC).", "Together these used 10 vCPU-minutes."]}}